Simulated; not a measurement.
{"formula": "GdPdCd", "space_group": "P-62m", "property": "relaxed structure and formation energy", "method": {"name": "r²SCAN", "program": "dft", "known_error": "On alloys and other crystals with few anions or none in our tests, it missed measured formation enthalpies by 0.05 eV per atom and volumes by 1.5% on average. Its competing phases and elements may have used one too. Put on one zero, their energies agreed within 0.13 meV per atom in nine of ten, but about one magnetic run in fifty ended in another state."}, "notes": ["A learned potential took the relaxation's first steps, and DFT finished it. No distortion of lower symmetry was looked for, except any that an order of spins or orbitals brings, so the crystal may be unstable against one.", "The hull is built from a list of measured and predicted phases of these elements, in the same method. Most of those were relaxed by a learned potential and then loosely by DFT, which in a few left the potential's cell as it was.", "In our tests the cohesive energies of 22 transition metals missed by 0.4 eV per atom on average, and a compound carries its elements' errors in proportion.", "The states at the Fermi level are averaged over about 0.1 eV.", "A label such as Pd1 counts that element's sites, in the structure's order.", "Our list of phases has no other structure of this formula, so none was compared.", "r²SCAN can choose the wrong magnetic order in a metal."], "caution": "Some of these results are doubtful; see the notes after them.", "values": {"formation_energy_eV_per_atom": -0.69, "energy_above_hull_meV_per_atom": 0, "cohesive_energy_eV_per_atom": 3.75, "band_gap_eV": 0.0, "states_at_fermi_level_per_eV_per_atom": 0.6, "unenhanced_sommerfeld_coefficient_mJ_per_K2_per_mol_of_atoms": 1.41, "density_g_per_cm3": 9.47, "volume_Å3_per_atom": 21.98, "magnetic_order": "ferromagnetic", "kind_of_order_is_decided_in_this_method": false, "net_moment_μB_per_formula_unit": 7.51, "dimensions_of_bonding": 3, "is_polar": false, "nearest_neighbours_Å": {"Pd–Cd": 2.77, "Gd–Pd": 3.04}, "neighbours": {"Gd": "5 Pd (4 at 3.04 and 1 at 3.09 Å) and 6 Cd (2 at 3.25 and 4 at 3.35 Å)", "Pd1": "6 Cd at 2.77 Å and 3 Gd at 3.09 Å", "Pd2": "3 Cd at 2.88 Å and 6 Gd at 3.04 Å", "Cd": "4 Pd (2 at 2.77 and 2 at 2.88 Å), 6 Gd (2 at 3.25 and 4 at 3.35 Å) and 2 Cd at 3.36 Å"}, "shortest_distances_of_other_pairs_Å": {"Gd–Gd": 3.95, "Pd–Pd": 3.95}, "lowest_mixture_of_other_formulas": [{"formula": "Gd2Pd2Cd", "space_group": "P4/mbm", "share_of_atoms": 0.556, "formation_energy_eV_per_atom": -0.772, "structure_is_from": "the Materials Project"}, {"formula": "GdPdCd2", "space_group": "Cmcm", "share_of_atoms": 0.444, "formation_energy_eV_per_atom": -0.57, "structure_is_by_analogy": true}], "energy_above_that_mixture_meV_per_atom": -8}, "measured": ["Measured at an unlisted temperature: a = 7.582 Å and c = 3.918 Å (Solid State Sciences 4, 5, 2002; COD 1535517). The relaxed volume is 1.4% larger. In the measured cell, the relaxed fractional coordinates put every atom within 0.01 Å of its measured place.", "The measured magnetic order is ferromagnetic, at 4.2 K, by magnetisation measurements (Hoffmann, Pöttgen and co-authors, Solid State Sciences).", "The measured net moment is 7.3 ± 0.1 μB per formula unit, in a field of 5 T, at 4.2 K, by magnetisation measurements (Hoffmann, Pöttgen and co-authors, Solid State Sciences).", "The measured Curie temperature is 62.5 K, by magnetic measurements (Hoffmann, Pöttgen and co-authors, Solid State Sciences).", "The measured effective moment of the f ion is 8.2 μB, by magnetic susceptibility (Hoffmann, Pöttgen and co-authors, Solid State Sciences).", "A real order can be non-collinear, or repeat over a longer distance than any of the few arrangements that are calculated.", "A measured moment includes the orbital part, which a calculation without spin–orbit coupling leaves out.", "Measured: net moment 2.43 μB/atom (give or take 0.1, in a field of 5 T, at 4.2 K, by magnetisation measurements).", "Measured: saturation moment per atom 2.433 μB (4.2 K, magnetization at 5 T).", "Measured: volume 21.67 Å³/atom (diffraction)."], "structure": {"cell": {"a": 7.605, "c": 3.949}, "sites": [["Gd", "3f", 0.4065, 0, 0], ["Pd", "1a", 0, 0, 0], ["Pd", "2d", "1/3", "2/3", 0.5], ["Cd", "3g", 0.7452, 0, 0.5]], "relaxed_in": "r²SCAN", "before_relaxation": {"source": "a measured one from the Crystallography Open Database", "space_group": "P-62m", "cell": {"a": 7.582, "c": 3.918}, "sites": [["Gd", "3f", 0.4065, 0, 0], ["Pd", "1a", 0, 0, 0], ["Pd", "2d", "1/3", "2/3", 0.5], ["Cd", "3g", 0.7464, 0, 0.5]]}}, "notes_on_the_results": {"notes": ["The formation energy is relative to ferromagnetic hcp Gd, fcc Pd (ferromagnetic in r²SCAN, unlike the real metal; the moments lower it by about 10 meV per atom) and hcp Cd.", "The relaxed crystal is itself among the listed phases, one from the Materials Project, and the Materials Project or the COD lists a sample in its space group.", "The magnetic order is undecided, since the lowest states are too close to rank with confidence."]}, "run_times": {"relaxation_and_ground_state": ["r²SCAN single point, 6 runs (9 atoms, spin-polarised): from 27 s (54 k-points) to 67 s (637 k-points) on 4 vCPUs (AMD EPYC), summing to 4.2 min.", "r²SCAN single point, 8 runs (spin-polarised): from 20 s (18 atoms, 5×5×5 k-mesh, light settings) to 2.0 min (18 atoms, 7×7×7 k-mesh) on 16 vCPUs (AMD EPYC), summing to 7.2 min.", "r²SCAN relaxation, 2 runs (spin-polarised, 4 steps): 24 s (9 atoms, 250 k-points) and 2.5 min (18 atoms, 7×7×7 k-mesh) on 16 vCPUs (AMD EPYC).", "r²SCAN single point with band energies (9 atoms, 686 k-points, bands at 128 k-points, spin-polarised): 41 s on 16 vCPUs (AMD EPYC).", "Together these used 3.1 vCPU-hours."]}}